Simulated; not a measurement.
{"formula": "ZrAu2Al2", "space_group": "P4/nmm", "property": "orbital make-up of the electronic states", "method": {"name": "r²SCAN, with Löwdin's projections of the states", "program": "our DFT code", "known_error": "In our tests on 61 crystals, our DFT code and VASP agreed within 0.05 eV on a centre and 1 point on a share nine times in ten, but another choice of orbitals often changes a share by 10 to 60% of itself, and typically moves a centre by 0.1 eV, or by 0.3 for an early metal's d and 0.7 for a metal's p."}, "notes": ["Our DFT code projects the states on free atoms' orbitals, made orthogonal by Löwdin's method, and our own script averages over energy, so counts and shares are approximate.", "A shell's centre is the mean energy of the middle 80% of its filled states, over all its element's atoms, and its marks are the means around their 10% and 90% points. Its count includes its share of the bonds, so a formally empty shell has one too.", "Energies are from the Fermi level, and states are counted down to −12 eV, or −17 for Zr 4d and Al 3p. A shell may have gaps between its marks, so its centre is a mean and needn't be a level. Weight in a distant band can pull a mark far out, and the centre too.", "Densities of states are of both spins, and are converged to about 5%, except beside narrow peaks and in dips. Those at the Fermi level are averaged over about 0.1 eV, so beside a steep edge they take in its tail.", "The rest of the states lies in shells that aren't named, such as most elements' outer s, or in no orbital, as between the atoms. Most metals' empty p shells aren't projected on, so their neighbours' counts and shares take in part of that weight.", "These states are calculated without spin–orbit coupling, which would split Au 5d."], "values": {"filled_shells": {"Zr 4d": {"electrons_per_atom": 3.0, "centre_eV": -1.79, "lower_mark_eV": -6.1, "upper_mark_eV": -0.3}, "Au 5d": {"electrons_per_atom": 9.6, "centre_eV": -5.8, "lower_mark_eV": -7.1, "upper_mark_eV": -4.0}, "Al 3p": {"electrons_per_atom": 2.5, "centre_eV": -3.66, "lower_mark_eV": -7.7, "upper_mark_eV": -0.7}}, "states_at_the_fermi_level_per_eV_per_atom": 0.37, "mean_states_per_eV_per_atom_in_ranges_from_the_fermi_level": {"−1.5 to 0 eV": 0.54, "−0.3 to 0 eV": 0.43, "0 to 0.3 eV": 0.39, "0 to 1.5 eV": 0.37}, "shares_at_the_fermi_level_percent": {"Zr 4d": 56, "Al 3p": 23, "Au 5d": 9, "the rest": 12}, "states_at_the_fermi_level_per_eV_per_atom_of_its_element": {"Zr 4d": 1.04, "Au 5d": 0.083, "Al 3p": 0.21}}, "structure": {"origin_choice": 2, "cell": {"a": 4.102, "c": 10.784}, "sites": [["Zr", "2c", 0.25, 0.25, 0.2448], ["Au", "2a", 0.75, 0.25, 0], ["Au", "2c", 0.25, 0.25, 0.6395], ["Al", "2b", 0.75, 0.25, 0.5], ["Al", "2c", 0.25, 0.25, 0.8612]], "relaxed_in": "r²SCAN", "starting_structure": "a calculated one from the Alexandria database"}, "ground_state": {"method": "r²SCAN", "program": "our DFT code", "energy_above_hull_meV_per_atom": 53, "magnetic_order": "none"}, "notes_on_the_results": {"notes": ["Within 1.5 eV of the Fermi level the density of states, per eV and atom and averaged over about 0.1 eV, is highest (0.76) at +1.45 eV. Within 1.5 eV of the Fermi level it is lowest (0.16) at +1.15 eV."]}, "run_times": {"this_property": ["Our DFT code, r²SCAN single point with density of states (10 atoms, 324 k-points, 1,536-point k-mesh for the density of states): 13 s on 16 vCPUs (AMD EPYC)."]}}